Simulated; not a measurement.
{"formula": "CsMgPO4·6H2O", "space_group": "F-43m", "property": "band gap", "method": {"name": "HSE06, without phonons or spin–orbit coupling, but for the values that name the coupling", "program": "dft"}, "structure": {"cell": {"a": 10.019}, "sites": [["Cs", "4a", 0, 0, 0], ["Mg", "4c", 0.25, 0.25, 0.25], ["H", "48h", 0.1922, 0.1922, 0.5117], ["P", "4b", 0.5, 0.5, 0.5], ["O", "16e", 0.5891, 0.5891, 0.5891], ["O", "24g", 0.0439, 0.25, 0.25]], "relaxed_in": "r²SCAN", "starting_structure": "a measured one from the Crystallography Open Database"}, "values": {"band_gap_eV": 6.44, "gap_type": "indirect, but nearly direct", "valence_top_at": "L", "conduction_bottom_at": "Γ", "least_direct_gap_eV": 6.46, "least_direct_gap_at": "Γ", "band_gap_with_spin_orbit_eV": 6.44}, "ground_state": {"method": "r²SCAN", "program": "dft", "energy_above_hull_meV_per_atom": 0, "band_gap_eV": 5.33, "magnetic_order": "none"}, "notes_on_the_results": {"notes": ["Spin–orbit coupling doesn't change the gap in r²SCAN on this structure, and so is taken not to change HSE06's."], "on_the_method": {"known_error": "In our tests on 19 crystals other than halides to which it gave over 6 eV, HSE06 missed the measured gap, mostly an edge of absorption, by 0.65 eV on average, and was usually too narrow."}}, "run_times": {"this_property": ["HSE06 single point with band energies (25 atoms, 3×3×3 k-mesh, bands at 3 k-points): 23 s on 16 vCPUs (AMD EPYC).", "r²SCAN+SOC single point with band energies (25 atoms, 4×4×4 k-mesh, with a search for the band edges over many further k-points): 25 s on 16 vCPUs (AMD EPYC).", "Together these used 13 vCPU-minutes.", "Of these, the runs added for a study of the band edges with spin–orbit coupling (methods run: r²SCAN+SOC) used 6.7 vCPU-minutes.", "A calculation may also rest on runs that weren't added for it."]}}